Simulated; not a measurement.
{"formula": "LuNi4P2", "space_group": "P4_2/mnm", "property": "plasma frequency and Fermi velocity", "method": {"name": "r²SCAN", "program": "The DFT code and BoltzTraP2 26.3.1", "known_error": "In our tests on 28 metals, its plasma frequencies missed the measured ones by 13% in the median and were mostly too high, most of all in the magnets Fe and FeSn, at 1.7 and 2.6 times the measured."}, "notes": ["BoltzTraP2 interpolated the bands from 756 irreducible k-points. The sums over the Fermi surface are at 300 K, without spin–orbit coupling. The plasma frequency is Drude's, unscreened. All electrons are taken to have one mean free path λ, which isn't calculated. Correlations that make electrons heavier are left out."], "structure": {"cell": {"a": 6.993, "c": 3.545}, "sites": [["Lu", "2a", 0, 0, 0], ["Ni", "8i", 0.1656, 0.5829, 0], ["P", "4f", 0.2795, 0.2795, 0]], "relaxed_in": "r²SCAN", "starting_structure": "a calculated one from the Materials Project"}, "values": {"plasma_frequency_eV": 2.74, "rms_fermi_velocity_1e5_m_per_s": 2.33, "resistivity_times_mean_free_path_1e-16_ohm_m2": 17.1, "lowest_plasma_frequency_eV": 2.5, "highest_plasma_frequency_eV": 3.17, "resistivity_times_mean_free_path_along_best_axis_1e-16_ohm_m2": 13.0, "resistivity_times_mean_free_path_along_worst_axis_1e-16_ohm_m2": 20.2}, "ground_state": {"method": "r²SCAN", "program": "dft", "energy_above_hull_meV_per_atom": 0, "magnetic_order": "none"}, "notes_on_the_results": {"notes": ["The plasma frequency is 2.50 eV in the ab plane and 3.17 along c, with a root mean square of 2.74. On their own k-mesh, these sums have 0.65 states per eV and atom at the Fermi level.", "The resistivity times λ is 20.2 × 10⁻¹⁶ Ω m² in the ab plane and 13.0 along c, with a harmonic mean of 17.1."]}, "run_times": {"this_property": ["r²SCAN single point with band energies (14 atoms, 252 k-points, bands at 54 k-points): 24 s on 4 vCPUs (AMD EPYC).", "r²SCAN single point with band energies, 7 runs (14 atoms, 252 k-points): from 14 s (bands at 130 k-points) to 32 s (bands at 320 k-points) on 16 vCPUs (AMD EPYC), summing to 2.6 min.", "BoltzTraP2, band interpolation and Boltzmann transport, 4 runs (14 atoms, 8 bands): from 3 s (54 irreducible k-points) to 6 s (756 irreducible k-points) on 4 vCPUs (AMD EPYC), summing to 16 s.", "Together these used 45 vCPU-minutes."]}}